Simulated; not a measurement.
{"formula": "SrCa5S6", "space_group": "C2/m", "property": "point defect", "of": {"defect": "interstitial S"}, "method": {"name": "r²SCAN supercell at one k-point, searched from several starting structures in PBEsol, corrected for its size, and set against HSE06's band edges", "program": "VASP 6.6.1, with our DFT code for the band edges and the permittivity, and pydefect 0.10.1 for the correction"}, "notes": ["The remaining notes are on the crystal's structure and ground state.", "The gap in r²SCAN is typically 20 to 30% too narrow, by our tests."], "caution": "Some of these results are doubtful; see the notes after them.", "structure": {"cell": {"a": 7.053, "b": 12.215, "c": 7.05, "beta": 109.49}, "sites": [["Sr", "2a", 0, 0, 0], ["Ca", "2d", 0, 0.5, 0.5], ["Ca", "4g", 0, 0.3331, 0], ["Ca", "4h", 0, 0.1664, 0.5], ["S", "4i", 0.2561, 0, 0.7447], ["S", "8j", 0.2446, 0.3294, 0.746]], "relaxed_in": "r²SCAN", "starting_structure": "a calculated one from the Alexandria database"}, "values": {"host_band_gap_eV": 3.42, "stable_charges": [1, 0, -2], "transition_levels": [{"charges": "+1/0", "above_valence_band_eV": 0.47, "below_conduction_band_eV": 2.96}, {"charges": "0/-2", "above_valence_band_eV": 3.4, "below_conduction_band_eV": 0.02}], "formation_energy_with_fermi_level_at_valence_band_top_eV": {"+2": 1.52, "+1": 1.23, "0": 1.69, "-1": 5.25, "-2": 8.49}, "formation_energy_with_fermi_level_in_mid_gap_eV": 1.69, "growth_for_these_energies": {"favours_the_defect": "most", "chemical_potentials_from_elements_at_0_K_eV": {"S": 0.0}, "in_equilibrium_with": ["the phases into which the crystal would decompose, in its place", "elemental S"]}, "opposite_growth": {"chemical_potentials_from_elements_at_0_K_eV": {"S": -4.92}, "in_equilibrium_with": ["the phases into which the crystal would decompose, in its place", "elemental Ca", "solid CaS from the Materials Project"], "adds_to_formation_energy_eV": 4.92}, "unpaired_electrons": {"+1": 1, "0": 0, "-2": 0}, "capture_of_a_carrier": {"charge_before": 1, "captures": "electron", "zero_phonon_line_eV": 2.96, "relaxation_energy_eV": 0.52, "mean_phonon_energy_meV": null, "huang_rhys_factor": null, "classical_barrier_to_nonradiative_capture_eV": null, "emission_peak_if_radiative_eV": 2.44, "emission_width_at_300_K_eV": 0.41}}, "ground_state": {"method": "r²SCAN", "program": "our DFT code", "energy_above_hull_meV_per_atom": 10, "magnetic_order": "none"}, "notes_on_the_results": {"notes": ["Charges from +2 to −2 were calculated, in a supercell of 48 atoms whose images lie 10.8 Å apart. There, at one mean-value k-point, away from Γ, VASP relaxed 16 defect structures with PBEsol, and then, with r²SCAN, the best at each charge that the defect held. A relaxation stops, often at its first step in the second functional, once it is predicted to gain under 4 meV more in the first or 8 meV in the second, and that gain is counted. One that runs out of steps may have up to 50 meV left. The size correction (after Kumagai and Oba) uses a static permittivity of 11.0.", "Aligned by the mean electrostatic potential, HSE06's valence-band top lies 0.40 eV below r²SCAN's, and its conduction-band bottom 0.20 eV above r²SCAN's, whose gap is 2.82 eV with the supercell's settings. Unless it is said below, a deep level stays put while those edges move, so its depth changes by that edge's shift.", "The level (0/−2) takes more than one electron at once (negative U), and there the charge −1 lies 0.16 eV higher.", "At a charge of −2, it has 3 Ca at 2.51 to 2.54 Å, 1 Sr at 2.68 Å and 4 S at 2.89 to 3.05 Å. At a charge of 0, it has 1 S at 2.05 Å, and one S atom has moved 1.0 Å away from it. At a charge of +1, with one unpaired electron and 61% of the atoms' spin on two S, it has 1 S at 2.01 Å, and one S atom has moved 1.1 Å away from it.", "At a charge of +2 it or the atoms near it can rearrange, but the best such structure that was found misses being stable by 0.29 eV where it comes nearest: it has 3 S at 2.24 to 2.41 Å and 1 Ca at 2.58 Å, and one Ca atom has moved 0.8 Å away from it.", "These energies put the crystal 10 meV per atom above its competing phases of other formulas, which is within the functional's error, so it is taken as level with them, which narrows the chemical potentials' range or fixes them.", "At a charge of +1 the defect can capture an electron from the conduction-band bottom, which frees 2.96 eV. The atoms then rearrange, by 27.7 amu^½ Å in mass-weighted distance, and give 0.52 eV to phonons, so the emission peaks at 2.44 eV. Of that relaxation, 0.23 eV is the correction for the cell's size, mostly for the ions' polarisation beyond it. The motion and its forces are only those within the cell. An atom moves by 1.5 Å or more, so that distance is too long if a like site lies nearer. By the forces that set off that motion, the phonons' mean energy is 34 meV, and so the Huang–Rhys factor is 15. That makes the band 0.31 eV wide at half its height in the cold, and 0.41 eV at 300 K. The two states' parabolas cross 2.9 eV up, which is the classical barrier to capture without light. Any error in HSE06's gap passes into these energies. One pair of parabolas doesn't describe so long a move, so the phonons' energy, the Huang–Rhys factor and the barrier can't be trusted. In our tests in GaN, this method's emission peaks were 0.15 to 0.9 eV too low.", "That near the conduction-band bottom, and at so high a charge, (0/−2) may not lie in the gap at all, given the error of the correction for the cell's size. Not every starting structure settled in the search for a distortion that traps a hole at a charge of −2, so a lower state at a charge of −1 may have been missed.", "These further numbers aren't settled. At a charge of −1 the search for a trapped hole found one that is bound by 3.19 eV, but its level reached the gap's other edge, where this method can't follow it.", "The level (0/−2) lies inside r²SCAN's own conduction band, and would leave the gap if it moved with that edge to HSE06's. Each charge's spin was chosen at a k-point that splits degenerate levels, and in PBEsol unless another came close there, so a higher one may be the true one. Only its likeliest places were calculated, so a lower one may have been missed. Only the nearest neighbours are listed, so longer bonds may be left out. HSE06 often makes so wide a gap too narrow, by a few tenths of an eV or, in the widest, by over 2 eV, so levels may lie further from one edge or both than is given, and one just inside the true gap may be missed. The edges' error also passes into the formation energies of charged states, and of those with a shallow or localised carrier."], "on_the_method": {"known_error": "This sort of defect wasn't checked systematically, but donors' levels deeper than 0.1 eV were 0.4 eV from measured ones on average, and anion vacancies' 0.6 eV; formation energies were 0.5 eV off for Schottky and Frenkel pairs, nearly all in halides, and a like calculation of neutral oxygen vacancies was 0.8 eV off."}}, "run_times": {"this_property": ["Our DFT code, r²SCAN single point (12 atoms, 36 k-points): 7 s on 4 vCPUs (AMD EPYC).", "Our DFT code, HSE06 single point with band energies (12 atoms, 36 k-points, bands at 1 k-point): 30 s on 16 vCPUs (AMD EPYC).", "Our DFT code, r²SCAN single point with band energies (12 atoms, 4×4×4 k-mesh, bands at 4 k-points): 8 s on 4 vCPUs (AMD EPYC).", "Our DFT code, r²SCAN DFPT Γ-point phonons, permittivity and Born charges with their ground state (12 atoms, 36 k-points, further k-points of its own for the field's response): 26 s on 16 vCPUs (AMD EPYC).", "pydefect, finite-size charge corrections, 27 runs: 2 to 4 s each on 4 vCPUs, summing to 65 s.", "Its runs, timed or not, include those on the perfect crystal, and any on an element, but not those behind its hull of competing phases."]}}